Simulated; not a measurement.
{"formula": "KSrYWO6", "space_group": "F-43m", "property": "effective masses", "method": {"name": "r²SCAN without spin–orbit coupling or phonons, as the bare bands' conductivity masses, averaged over each edge's carriers at 300 K", "program": "The DFT code and BoltzTraP2 26.3.1", "known_error": "In our tests against HSE06 with spin–orbit coupling, r²SCAN's mean masses were 8% off for the electrons of 12 semiconductors and 13% off for the holes of nine, which were mostly too light."}, "notes": ["The distance to the next band is the least at one k-point, among the states within 0.1 eV of the edge.", "Spin–orbit coupling on its heavy atoms can change the masses markedly.", "The remaining notes are on the crystal's structure and ground state.", "The gap in r²SCAN is typically 20 to 30% too narrow, by our tests."], "caution": "Some of these results are doubtful; see the notes after them.", "structure": {"cell": {"a": 8.275}, "sites": [["K", "4a", 0, 0, 0], ["Sr", "4b", 0.5, 0.5, 0.5], ["Y", "4c", 0.25, 0.25, 0.25], ["W", "4d", 0.75, 0.75, 0.75], ["O", "24g", 0.5182, 0.25, 0.25]], "relaxed_in": "r²SCAN", "starting_structure": "a calculated one from the Materials Project"}, "values": {"electron_mass_mₑ": 0.71, "electron_density_of_states_mass_mₑ": 3.9, "effective_density_of_conduction_states_at_300_K_per_cm3": 1.9e+20, "conduction_bottom_at": "X", "distance_to_the_next_conduction_band_eV": 0.0, "hole_mass_mₑ": 2.4, "hole_density_of_states_mass_mₑ": 7.8, "effective_density_of_valence_states_at_300_K_per_cm3": 5.4e+20, "valence_top_at": "Γ", "distance_to_the_next_valence_band_eV": 0.0}, "ground_state": {"method": "r²SCAN", "program": "dft", "energy_above_hull_meV_per_atom": 28, "magnetic_order": "none"}, "notes_on_the_results": {"notes": ["Three bands meet at the valence top, to within 5 meV.", "With spin–orbit coupling the conduction bottom is at Γ, so the electrons' masses may differ from these."]}, "run_times": {"this_property": ["r²SCAN single point with band energies, 3 runs (10 atoms, 4×4×4 k-mesh): from 8 s (bands at 20 k-points) to 13 s (bands at 108 k-points) on 4 vCPUs (AMD EPYC), summing to 32 s.", "r²SCAN single point with band energies, 3 runs (10 atoms, 4×4×4 k-mesh): from 9 s (bands at 210 k-points) to 23 s (bands at 320 k-points) on 16 vCPUs (Intel Xeon), summing to 52 s.", "BoltzTraP2, band interpolation and Boltzmann transport (10 atoms, 6 bands, 439 irreducible k-points): 14 s on 4 vCPUs (AMD EPYC).", "Together these used 17 vCPU-minutes."]}}